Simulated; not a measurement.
{"formula": "Ag4Cl3F", "space_group": "Pmmn", "property": "electric field gradients and quadrupole couplings", "method": {"name": "r²SCAN", "program": "dft", "known_error": "In our tests on 74 crystals, 83 quadrupole couplings of various elements lay typically 10% from the measured ones, and within 25% four times in five, though small ones can be far off."}, "notes": ["The gradients are for atoms at rest. Vzz is the tensor's principal value of largest size. A coupling is the size of eQVzz/h, for the isotope's tabulated quadrupole moment Q (Stone, IAEA, INDC(NDS)-0833, 2021). A site's number counts its element's sites in the structure's order.", "The remaining notes are on the crystal's structure and ground state.", "r²SCAN puts Cu's and Ag's filled d levels too high, so such a compound's gap is typically 1 to 2 eV too narrow, and can close."], "caution": "Some of these results are doubtful; see the notes after them.", "structure": {"origin_choice": 2, "cell": {"a": 5.435, "b": 8.235, "c": 7.533}, "sites": [["Ag", "2a", 0.25, 0.25, 0.3282], ["Ag", "2b", 0.25, 0.75, 0.041], ["Ag", "4e", 0.25, 0.4626, 0.6784], ["Cl", "2a", 0.25, 0.25, 0.937], ["Cl", "4e", 0.25, 0.5455, 0.3309], ["F", "2b", 0.25, 0.75, 0.7401]], "relaxed_in": "r²SCAN", "starting_structure": "a calculated one from the Alexandria database"}, "values": {"sites": {"Ag1": {"Vzz_1e21_V_per_m2": -12.3, "asymmetry": 0.43}, "Ag2": {"Vzz_1e21_V_per_m2": 9.63, "asymmetry": 0.5}, "Ag3": {"Vzz_1e21_V_per_m2": 6.07, "asymmetry": 0.51}, "Cl1": {"Vzz_1e21_V_per_m2": -3.24, "asymmetry": 0.18, "Vzz_axis": "along b", "isotope": "35Cl", "quadrupole_coupling_size_MHz": 6.4, "highest_NQR_line_MHz": 3.22}, "Cl2": {"Vzz_1e21_V_per_m2": 6.08, "asymmetry": 1.0, "isotope": "35Cl", "quadrupole_coupling_size_MHz": 12.0, "highest_NQR_line_MHz": 6.93}, "F": {"Vzz_1e21_V_per_m2": -3.43, "asymmetry": 0.67}}}, "ground_state": {"method": "r²SCAN", "program": "dft", "energy_above_hull_meV_per_atom": 44, "magnetic_order": "none"}, "notes_on_the_results": {"notes": ["By Löwdin's projections, Cl1's p orbital along the axis of Vzz holds 1.89 electrons, and the two across it 1.85 each on average; Cl2's p orbital along the axis of Vzz holds 1.79 electrons, and the two across it 1.88 each on average. These counts move charge from anions to cations, so they compare only between sites with like neighbours, and to about 0.03 electron. In our tests an imbalance of under 0.2 electron followed the gradient poorly.", "Where the asymmetry is near 1, Vzz's sign and axis say little.", "The remaining notes are on the crystal's structure and ground state.", "The crystal's relaxation moved far from the starting structure."]}, "run_times": {"this_property": ["r²SCAN single point with electric field gradients (16 atoms, 120 k-points): 26 s on 4 vCPUs (Intel Xeon).", "r²SCAN single point (16 atoms, 120 k-points): 74 s on 4 vCPUs (Intel Xeon).", "Together these used 6.7 vCPU-minutes."]}}